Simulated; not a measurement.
{"formula": "LaPd2Sn2", "space_group": "C2/m", "property": "plasma frequency and Fermi velocity", "method": {"name": "r²SCAN", "program": "The DFT code and BoltzTraP2 26.3.1", "known_error": "In our tests on 28 metals, its plasma frequencies missed the measured ones by 13% in the median and were mostly too high, most of all in the magnets Fe and FeSn, at 1.7 and 2.6 times the measured."}, "notes": ["BoltzTraP2 interpolated the bands from 501 irreducible k-points. The sums over the Fermi surface are at 300 K, without spin–orbit coupling. The plasma frequency is Drude's, unscreened. All electrons are taken to have one mean free path λ, which isn't calculated. Correlations that make electrons heavier are left out."], "caution": "The crystal's structure or ground state is in some doubt; see the notes after the results.", "structure": {"cell": {"a": 6.474, "b": 6.812, "c": 6.015, "beta": 119.35}, "sites": [["La", "2a", 0, 0, 0], ["Pd", "4h", 0, 0.2126, 0.5], ["Sn", "4i", 0.393, 0, 0.728]], "relaxed_in": "r²SCAN", "starting_structure": "a calculated one from the Alexandria database"}, "values": {"plasma_frequency_eV": 4.91, "rms_fermi_velocity_1e5_m_per_s": 6.48, "resistivity_times_mean_free_path_1e-16_ohm_m2": 14.3, "lowest_plasma_frequency_eV": 4.63, "highest_plasma_frequency_eV": 5.38, "resistivity_times_mean_free_path_along_best_axis_1e-16_ohm_m2": 12.1, "resistivity_times_mean_free_path_along_worst_axis_1e-16_ohm_m2": 15.9}, "ground_state": {"method": "r²SCAN", "program": "dft", "energy_above_hull_meV_per_atom": 29, "magnetic_order": "none"}, "notes_on_the_results": {"notes": ["The plasma frequency is 5.38 eV at 8° from the normal to the ab plane, 4.67 at 8° from a and 4.63 along b, with a root mean square of 4.91. On their own k-mesh, these sums have 0.51 states per eV and atom at the Fermi level.", "The resistivity times λ is 12.1 × 10⁻¹⁶ Ω m² at 11° from the normal to the ab plane, 15.6 along b and 15.9 at 11° from a, with a harmonic mean of 14.3.", "The remaining notes are on the crystal's structure and ground state.", "The crystal lies 29 meV per atom above another structure of this formula, one built by analogy with a form of CePd₂Sn₂, in space group P4/nmm."]}, "run_times": {"this_property": ["r²SCAN single point with band energies (5 atoms, 384 k-points, bands at 201 k-points): 38 s on 4 vCPUs (Intel Xeon).", "r²SCAN single point with band energies, 2 runs (5 atoms, 384 k-points): 16 s (bands at 501 k-points) and 17 s (bands at 320 k-points) on 16 vCPUs (Intel Xeon).", "BoltzTraP2, band interpolation and Boltzmann transport, 2 runs (5 atoms, 4 bands): 9 s (201 irreducible k-points) and 10 s (501 irreducible k-points) on 4 vCPUs (AMD EPYC).", "Together these used 13 vCPU-minutes."]}}